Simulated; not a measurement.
{"film": "amorphous Al₂SiO₅", "guest": "Be", "charge": "+2", "method": "Plane-wave PAW DFT in our DFT code, at Γ, in fixed periodic cells with one added atom of the guest. Many starts were proposed by a learned potential, and r²SCAN found every structure here, with a cutoff of 330 eV, coarse grids and a held total spin. Energies are single points at those structures, with a free spin and the program's search for lower electronic states, in r²SCAN, r²SCAN+rVV10 and PBEsol at 570 eV, and in HSE06 and DD-PBE0 at 510 eV. (The cutoffs are smooth, and the program's warnings quote their upper ends, 10% higher.) Another method may prefer another site, spin or path than r²SCAN's. DD-PBE0 is PBE0 with 1/ε∞ of exact exchange, here 0.39. A full shell with a wide gap was tested for a magnetic state only in r²SCAN. There is no spin–orbit coupling, and no thermal or zero-point term. A cell's highest filled and lowest empty Kohn–Sham levels are given where they lie at the guest, shifted for its images, which can put them outside the gap.", "cells": "The film is modelled by 6 periodic cells, with no surface, which were chosen from 8 for a low energy, a wide gap and few dangling bonds. First the learned potential PET-MAD-S 1.6 quenched them from the melt at a median rate of about 70 K/ps, with springs to keep hot anions from pairing. r²SCAN, in an earlier build of our DFT code, then aged each by keeping whichever of over 100 local disturbances lowered it, and r²SCAN+rVV10 relaxed it to zero stress. This record uses 2 of them.", "check_against_measurements": "This film and charge haven't been checked. In the method's main check, which it missed, singly charged ions' barriers in SiO₂ and As₂Se₃ were about a quarter too low. Six looser comparisons were from 56% too low to 31% too high, and four disputed or doubtful measurements were missed by factors of 2 to 9.", "known_errors": "Cells' barriers scatter by a median 21% of their mean. A missed chain leaves a barrier too high, and a missed site too low. Searched twice as hard from another seed, 11 barriers under 2.8 eV moved by a mean of 7% (37% at worst). Higher ones are usually too high: 11 moved by a mean of 12% (39% at worst), mostly downwards. The RPA, at r²SCAN's structures, differed from 113 full shells' barriers by a mean of 4%, and VASP's r²SCAN from 14 barriers by 1%. In cells four times as large, 9 barriers at charge +1 moved by a mean of 1.4%, and 3 other saddles weren't found again. Real films have rarer and deeper traps, and other defects, than a few small cells do.", "film_alone": {"atoms_in_a_cell": {"Al": 28, "O": 70, "Si": 14}, "density_g_per_cm3": 2.85, "r²SCAN_permittivity_at_Γ_as_a_median_of_three_cells": {"static": 6.53, "optical": 2.55}, "gap_at_Γ_eV": {"r²SCAN": 4.64, "r²SCAN+rVV10": 4.55, "PBEsol": 3.92, "HSE06": 5.75, "DD-PBE0": 7.94}}, "definitions": "A cell's barrier is the highest top on the lowest chain of hops found that takes the guest from its lowest site to a site at least 10 Å away, and counts from the lowest site. The search, in r²SCAN, pulled the guest from the low sites in many directions, ran elastic bands between some of them, converged the saddles that mattered, and relaxed to both sides of each. The other methods were run only at the first site and r²SCAN's one or two highest tops, so they can miss their own highest. It's that atom's own barrier, with no field and no other defect. The charge is the whole cell's, and the barrier has no correction for its images. The film's strain energy is that of its atoms as they stand, with the guest taken away, over the untouched film. Its lasting change compares the last site with the first, each emptied and relaxed. Two of the film's atoms count as bonded up to 0.33 Å over their covalent radii's sum, unless both are Si, Ge, B or P and they share two or more N, O or C neighbours. A bond is listed as broken or made only if their distance also changes by over 0.5 Å, and a metal's contacts with metals, Si or Ge aren't listed.", "this_charge's_mean_energy_over_the_stablest_at_mid-gap_eV": {"r²SCAN": 0.0, "HSE06": 0.0}, "mean_barrier_eV": {"r²SCAN": 2.36, "r²SCAN+rVV10": 2.34, "PBEsol": 2.06, "HSE06": 2.35, "DD-PBE0": 2.48}, "methods_spread_percent_of_r²SCAN's": 18, "methods_agree_on_the_cells'_order": true, "rates": {"about": "log₁₀ of the rate a second of such a move, from each method's mean barrier, with an assumed prefactor of 10¹³ a second, no field, and the film and the charge unchanged. An error of 0.2 eV is 1.5 powers of ten at 400 °C.", "100 °C": {"r²SCAN": -18.9, "r²SCAN+rVV10": -18.6, "PBEsol": -14.8, "HSE06": -18.7, "DD-PBE0": -20.5, "r²SCAN's_slowest_and_fastest_cells": [-22.4, -15.4]}, "400 °C": {"r²SCAN": -4.7, "r²SCAN+rVV10": -4.5, "PBEsol": -2.4, "HSE06": -4.6, "DD-PBE0": -5.6, "r²SCAN's_slowest_and_fastest_cells": [-6.6, -2.7]}}, "by_cell": {"cell 1": {"search": "257 pulls and 14 bands met 110 sites and 26 converged saddles, in 9,093 force calls, of which the last 4,222 gained little or nothing.", "barrier_eV": {"r²SCAN": 2.1, "r²SCAN+rVV10": 2.09, "PBEsol": 1.82, "HSE06": 2.08, "DD-PBE0": 2.17}, "r²SCAN": {"lowest_site": {"film's_bonds_changed": {"broken": {"Al–O": 3, "Si–O": 1}, "made": {"Al–O": 2, "Si–O": 1}}, "neighbours_Å": "O 1.47, O 1.50, O 1.57", "guest's_Bader_charge_e": 1.75, "cell's_moment_μB": 0, "film's_strain_energy_eV": 3.94, "atoms_within_3.6_Å_of_the_guest_xyz": "O 0.56 1.28 -0.44; O 0.62 -1.16 -0.71; O -1.12 -0.10 1.09; Al 2.20 0.89 -1.21; Si -2.24 1.13 1.14; Al -0.64 -2.32 -1.35; Si -1.89 -1.70 1.21; Al 0.17 2.84 0.27; O -2.04 -2.06 -0.35; Al 1.70 -2.38 -0.03; O 3.04 -0.38 0.25; O -1.49 2.57 1.01; O -0.97 -2.64 2.05; O -3.39 0.81 0.10; O 1.18 2.85 1.72; O -0.94 -1.75 -2.92"}, "highest_top": {"distance_from_the_lowest_site_Å": 10.2, "film's_bonds_changed_since_then": {"broken": {"Al–O": 2, "Si–O": 1}, "made": {"Al–O": 5, "Si–O": 1}}, "neighbours_Å": "O 1.57, O 1.58, O 1.63", "guest's_Bader_charge_e": 1.76, "cell's_moment_μB": 0, "film's_strain_energy_eV": 3.56, "atoms_within_3.6_Å_of_the_guest_xyz": "O 0.81 -1.28 -0.42; O 1.04 0.92 0.75; O -1.44 -0.51 -0.55; Si -0.61 -2.00 -0.82; O 0.30 1.78 -1.46; Si 0.44 2.29 0.09; Al 2.49 -0.18 0.32; O -1.07 2.44 0.61; O -0.25 -1.15 2.54; Si -2.67 0.08 -1.51; O 2.65 0.26 -1.69; O -1.11 -2.97 0.31; O 2.37 -0.81 2.09; Si 1.18 -1.90 2.48; Al 1.69 1.63 -2.54; O -0.80 -2.58 -2.26"}, "hops": [{"top_eV": 0.95, "neighbours_at_the_top_Å": "O 1.49, O 1.62, O 2.02", "next_site_eV": 0.14, "neighbours_there_Å": "O 1.56, O 1.60, O 1.74", "guest_moves_Å": 2.4, "film's_largest_move_Å": 1.0, "lesser_sites_passed": 1}, {"top_eV": 1.53, "neighbours_at_the_top_Å": "O 1.63, O 1.63, O 1.67, O 1.73", "next_site_eV": 0.44, "neighbours_there_Å": "O 1.62, O 1.64, O 1.66, O 1.71", "guest_moves_Å": 1.4, "film's_largest_move_Å": 0.9, "lesser_sites_passed": 1}, {"top_eV": 1.73, "neighbours_at_the_top_Å": "O 1.52, O 1.65, O 1.70, O 1.93, Si 2.02", "next_site_eV": 0.14, "neighbours_there_Å": "O 1.55, O 1.64, O 1.69, O 1.69", "guest_moves_Å": 2.7, "film's_largest_move_Å": 0.8, "lesser_sites_passed": 2}, {"top_eV": 1.8, "neighbours_at_the_top_Å": "O 1.55, O 1.57, O 2.02", "next_site_eV": 0.52, "neighbours_there_Å": "O 1.58, O 1.61, O 1.63, O 1.67", "guest_moves_Å": 3.2, "film's_largest_move_Å": 0.9, "lesser_sites_passed": 4}, {"top_eV": 1.42, "top_is": "the highest point of a pull or a band, as no saddle converged", "neighbours_at_the_top_Å": "O 1.48, O 1.58, O 1.74", "next_site_eV": 0.51, "neighbours_there_Å": "O 1.59, O 1.64, O 1.74, O 1.82", "guest_moves_Å": 2.6, "film's_largest_move_Å": 1.1, "lesser_sites_passed": 2}, {"top_eV": 2.1, "neighbours_at_the_top_Å": "O 1.57, O 1.58, O 1.63", "next_site_eV": 1.68, "neighbours_there_Å": "O 1.62, O 1.65, O 1.69, O 1.71", "guest_moves_Å": 4.1, "film's_largest_move_Å": 0.9, "lesser_sites_passed": 4}], "film's_bonds_changed_at_the_end": {"broken": {"Al–O": 2, "Si–O": 1}, "made": {"Al–O": 3, "Si–O": 1}}, "lasting_change_in_the_film_eV": -0.15}}, "cell 2": {"search": "169 pulls and 12 bands met 103 sites and 12 converged saddles, in 6,274 force calls, of which the last 4,196 gained little or nothing.", "barrier_eV": {"r²SCAN": 2.62, "r²SCAN+rVV10": 2.6, "PBEsol": 2.3, "HSE06": 2.62, "DD-PBE0": 2.79}, "r²SCAN": {"lowest_site": {"film's_bonds_changed": {"broken": {"Al–O": 1}}, "neighbours_Å": "O 1.55, O 1.55, O 1.62", "guest's_Bader_charge_e": 1.77, "cell's_moment_μB": 0, "film's_strain_energy_eV": 2.61, "atoms_within_3.6_Å_of_the_guest_xyz": "O 0.07 -0.66 -1.41; O -1.28 0.82 0.33; O 1.35 -0.53 0.73; Al 1.67 -0.13 -2.15; Al 0.97 -2.25 1.28; O 0.80 2.64 0.49; Al -1.97 1.83 -1.01; Si -1.93 1.20 1.86; Si -0.84 -1.83 -2.18; O -0.41 -2.96 0.57; O -1.01 1.66 -2.43; Si 2.97 -0.18 1.08; O 2.41 1.32 -1.56; O -2.18 -2.09 -1.33; O -0.72 1.77 2.72; O -2.35 -0.20 2.45; Al 0.62 2.69 2.27"}, "highest_top": {"distance_from_the_lowest_site_Å": 5.9, "film's_bonds_changed_since_then": {"broken": {"Al–O": 3}, "made": {"Al–O": 2}}, "neighbours_Å": "O 1.50, O 1.66, O 2.00", "guest's_Bader_charge_e": 1.79, "cell's_moment_μB": 0, "film's_strain_energy_eV": 4.39, "atoms_within_3.6_Å_of_the_guest_xyz": "O -0.08 -1.12 0.99; O -0.45 1.60 0.00; O 1.87 0.63 0.35; O -2.07 -0.14 -1.04; Si 1.08 2.03 0.54; Al -1.36 1.28 -1.65; O 0.18 0.83 -2.35; O -1.39 0.55 2.27; Si -0.80 -1.10 2.52; Al 0.52 -2.86 0.94; O 0.82 2.21 2.14; O 2.48 -1.89 -1.06; Al -1.22 2.37 2.11; O -0.10 -3.48 -0.53"}, "hops": [{"top_eV": 1.75, "neighbours_at_the_top_Å": "O 1.77, O 1.79, O 1.87, O 1.94, O 2.12", "next_site_eV": 0.7, "neighbours_there_Å": "O 1.55, O 1.57, O 1.58", "guest_moves_Å": 3.5, "film's_largest_move_Å": 0.7, "lesser_sites_passed": 1}, {"top_eV": 2.31, "neighbours_at_the_top_Å": "O 1.54, O 1.59, O 1.62", "next_site_eV": 1.54, "neighbours_there_Å": "O 1.54, O 1.55, O 1.67", "guest_moves_Å": 2.1, "film's_largest_move_Å": 1.6, "lesser_sites_passed": 1}, {"top_eV": 2.62, "neighbours_at_the_top_Å": "O 1.50, O 1.66, O 2.00", "next_site_eV": 0.9, "neighbours_there_Å": "O 1.57, O 1.63, O 1.67, O 1.69", "guest_moves_Å": 2.6, "film's_largest_move_Å": 0.6, "lesser_sites_passed": 1}, {"top_eV": 1.68, "neighbours_at_the_top_Å": "O 1.48, O 1.50", "next_site_eV": 0.76, "neighbours_there_Å": "O 1.56, O 1.58, O 1.62", "guest_moves_Å": 1.8, "film's_largest_move_Å": 0.5}, {"top_eV": 1.47, "neighbours_at_the_top_Å": "O 1.65, O 1.67, O 1.73, O 1.83", "next_site_eV": 0.57, "neighbours_there_Å": "O 1.57, O 1.57, O 1.59", "guest_moves_Å": 1.3, "film's_largest_move_Å": 1.5, "lesser_sites_passed": 1}, {"top_eV": 1.85, "neighbours_at_the_top_Å": "O 1.50, O 1.56", "next_site_eV": 1.22, "neighbours_there_Å": "O 1.65, O 1.68, O 1.70, O 1.75", "guest_moves_Å": 2.5, "film's_largest_move_Å": 1.2, "lesser_sites_passed": 2}], "film's_bonds_changed_at_the_end": {"broken": {"Al–O": 2}, "made": {"Al–O": 2}}, "lasting_change_in_the_film_eV": 0.0}}}, "doubts": ["Some of these results are doubtful; see the notes after them."], "notes_on_the_results": {"doubts": ["In cell 2 the guest leaves the film damaged, so a lower way probably exists, which may be a collective one."]}, "run_times": ["further relaxations at one charge, in r²SCAN at the searches' cutoff, in our DFT code, 2 runs (113 atoms): 61 to 75 s each on one H100.", "a stretch of the search for hops, in r²SCAN at the searches' cutoff, in our DFT code, 2 runs (113 atoms): 630 to 831 s each on one H100.", "bands that could complete a lower chain, in r²SCAN at the searches' cutoff, in our DFT code, 2 runs (113 atoms): 27 to 34 s each on one H100.", "single points in r²SCAN, with the search for lower states, in our DFT code, 8 runs (112 to 113 atoms): 57 to 427 s each on 8 vCPUs (AMD EPYC 9755).", "single points in r²SCAN, then r²SCAN+rVV10, then PBEsol, with the search for lower states, in our DFT code, 4 runs (113 atoms): 63 to 103 s each on 8 vCPUs (AMD EPYC 9755).", "single points in HSE06, then DD-PBE0, with the search for lower states, in our DFT code, 4 runs (113 atoms): 14 to 19 s each on one H100.", "relaxations of the film with the guest taken out, in r²SCAN at the searches' cutoff, in our DFT code, 2 runs (112 atoms): 220 to 242 s each on 4 vCPUs (AMD EPYC 9755)."]}